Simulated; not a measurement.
{"formula": "KFeO2", "space_group": "Pbca", "property": "an error bar on a formation energy", "method": {"name": "BEEF-vdW's ensemble, starting from the crystal as relaxed in r²SCAN+U (U = 2.5 eV on Fe)", "program": "VASP 6.6.1", "settings": {"compare": "elements"}, "run_in": "BEEF-vdW", "as_run": ["Energies in BEEF-vdW, by VASP. Each spread is one standard deviation over its ensemble of functionals, with the structures and densities held.", "The crystal was relaxed again in BEEF-vdW, from its ground state's magnetic order, and its volume grew by 4.3%."], "by_quantity": ["formation energy: BEEF-vdW, with its ensemble's spread"], "in_general": "The crystal, its elements and competing phases are relaxed in BEEF-vdW, which has an ensemble of variants (Wellendorff et al., 2012). All variants are GGAs with the same dispersion, so their spread misses shared errors. Of our 124 nonmagnetic compounds, 65% had a measured enthalpy within one spread. BEEF-vdW's formation enthalpies averaged 0.18 eV per atom too shallow for insulators, 0.12 for carbides, nitrides and borides, and about right for intermetallics. VASP gives the energies, their parts, forces and stresses, and ASE makes the ensemble's members from the parts. Our own scripts step the structures to their minima, take differences between phases, and work out the members' spread and shares."}, "notes": ["Energies in BEEF-vdW, by VASP. Each spread is one standard deviation over its ensemble of functionals, with the structures and densities held.", "It wasn't set against any competing phase.", "BEEF-vdW is run without the Hubbard U that the ground state had on Fe, so a partly filled shell's gap may shrink or close.", "All the ensemble's functionals are GGAs, so its spread leaves out what a U or exact exchange would do to d or f electrons with moments. Our 124 test compounds had no moments."], "values": {"formation_energy_in_BEEF-vdW_in_eV_per_atom": -1.599, "spread_of_the_formation_energy_over_BEEF-vdW's_ensemble_in_eV_per_atom": 0.235}, "structure": {"cell": {"a": 5.59, "b": 11.221, "c": 15.939}, "sites": [["K", "8c", 0.2037, 0.2336, 0.1831], ["K", "8c", 0.2411, 0.0141, 0.5603], ["Fe", "8c", 0.22, 0.2357, 0.4349], ["Fe", "8c", 0.265, 0.5091, 0.8104], ["O", "8c", 0.0567, 0.5219, 0.2136], ["O", "8c", 0.0689, 0.6974, 0.0127], ["O", "8c", 0.1441, 0.5922, 0.3982], ["O", "8c", 0.1734, 0.167, 0.8415]], "relaxed_in": "r²SCAN+U (U = 2.5 eV on Fe)", "starting_structure": "a measured one from the Crystallography Open Database"}, "notes_on_the_results": {"notes": ["The crystal was relaxed again in BEEF-vdW, from its ground state's magnetic order, and its volume grew by 4.3%.", "Formation energy: −1.599 eV per atom, with a spread of 0.235, from bcc K (space group Im-3m), ferromagnetic bcc Fe (space group Im-3m) and O₂ molecules."], "on_the_method": {"uncertainty_of_the_calculation": {"formation energy": "0.23 eV per atom"}}}, "run_times": {"this_calculation": ["VASP, BEEF-vdW single point, 2 runs (64 atoms, spin-polarised): 17 min (6 k-points, light settings) and 94 min (30 k-points) on 32 vCPUs (AMD EPYC).", "The learned potential PET-OMat, finite-difference Hessian to precondition DFT's relaxation (64 atoms): 13 s on 4 vCPUs (Intel Xeon).", "VASP, BEEF-vdW relaxation (64 atoms, 6 k-points, spin-polarised, 5 steps): 88 min on 32 vCPUs (AMD EPYC).", "VASP, BEEF-vdW single point with its error ensemble (64 atoms, 30 k-points, spin-polarised): 66 min on 32 vCPUs (AMD EPYC).", "VASP, BEEF-vdW single point with its error ensemble, 3 runs: from 21 s (1 atom, 12×12×12 k-mesh) to 4.4 min (2 atoms, 1 k-point, spin-polarised) on 16 vCPUs, summing to 5.3 min.", "Together these used 143 vCPU-hours."]}}